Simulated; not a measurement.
{"formula": "MgAl2SnO6", "space_group": "R3", "property": "effective masses", "method": {"name": "r²SCAN without spin–orbit coupling or phonons, as the bare bands' conductivity masses, averaged over each edge's carriers at 300 K", "program": "The DFT code and BoltzTraP2 26.3.1", "known_error": "We have no test on bands as narrow as its holes', whose masses depend strongly on the functional, and whose real carriers often hop as small polarons, while in our tests the electrons' masses of 12 semiconductors were 8% off HSE06's."}, "notes": ["A carrier's mass is the harmonic mean over directions.", "The distance to the next band is the least at one k-point, among the states within 0.1 eV of the edge.", "Coordinates of k are in the reciprocal axes of the conventional cell.", "The remaining notes are on the crystal's structure and ground state.", "The gap in r²SCAN is typically 20 to 30% too narrow, by our tests."], "structure": {"cell": {"a": 5.011, "c": 13.394}, "sites": [["Mg", "3a", 0, 0, 0], ["Al", "3a", 0, 0, 0.2129], ["Al", "3a", 0, 0, 0.7097], ["Sn", "3a", 0, 0, 0.5016], ["O", "9b", 0.049, 0.3479, 0.7794], ["O", "9b", 0.0532, 0.704, 0.279]], "relaxed_in": "r²SCAN", "starting_structure": "a calculated one from the Alexandria database"}, "values": {"electron_mass_mₑ": 0.41, "electron_masses_by_direction_mₑ": {"in the ab plane": 0.4, "along c": 0.44}, "electron_density_of_states_mass_mₑ": 0.41, "effective_density_of_conduction_states_at_300_K_per_cm3": 6.5e+18, "conduction_bottom_at": "Γ", "distance_to_the_next_conduction_band_eV": 4.13, "hole_mass_mₑ": 3.0, "hole_masses_by_direction_mₑ": {"in the ab plane": 2.8, "along c": 3.5}, "hole_density_of_states_mass_mₑ": 8.3, "effective_density_of_valence_states_at_300_K_per_cm3": 6e+20, "valence_top_at": "near k = (0.13, 0.13, 0)", "distance_to_the_next_valence_band_eV": 0.0}, "ground_state": {"method": "r²SCAN", "program": "dft", "energy_above_hull_meV_per_atom": 69, "magnetic_order": "none"}, "run_times": {"this_property": ["r²SCAN single point with band energies, 2 runs (10 atoms, 98 k-points): 6 s (bands at 1 k-point) and 10 s (bands at 90 k-points) on 4 vCPUs (AMD EPYC).", "r²SCAN single point with band energies, 4 runs (10 atoms, 98 k-points): from 7 s to 12 s (both of those: bands at 320 k-points) on 16 vCPUs (AMD EPYC), summing to 38 s.", "BoltzTraP2, band interpolation and Boltzmann transport (10 atoms, 6 bands, 617 irreducible k-points): 11 s on 4 vCPUs (AMD EPYC).", "Together these used 12 vCPU-minutes."]}}